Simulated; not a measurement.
{"property": "energy of a planar fault in a random alloy", "host": "GaAs", "host_structure": "zinc-blende", "alloy": "Ga(1−x)In(x)As at x = 0.75", "fault": "intrinsic stacking fault on (1 1 1)", "series": ["The intrinsic stacking fault on (1 1 1) in zinc-blende Ga(1−x)In(x)As"], "definition": "The energy is the excess over the same cell before it slips, for each unit of area. It's the mean over six planes, each slipped in turn in its three directions, with no atoms changing places, and so with no segregation. The alloy is taken as random, in the host's structure, and needn't be stable so.", "method": "r²SCAN, with plane waves and PAW, in a leaning periodic cell of 144 atoms with no vacuum, and one fault in its 21 Å. The cell is a special quasirandom one of our own making, with as many guests in each plane, annealed so that their pairs, and the changes in those on slipping, are near a random alloy's. Its volume and atoms were relaxed. After each slip the atoms and the cell's height relaxed again. The plane waves faded out smoothly about a cutoff of 390 eV, with Gaussian smearing of 0.02 eV, and energies are taken to zero width. It was relaxed on 2×2×1 k-points, and its energy is on 3×3×1. The DFT code's search for lower electronic states ran on each final structure, and included magnetic ones. HSE06 and PBEsol repeated every slip as single points on r²SCAN's structures, at 300 and 300 eV. The structures were scaled by 0.999 for PBEsol, which brings the pure host to that functional's own volume. HSE06 took the coarser mesh, and its energies add r²SCAN's change from that to the finer one. There is no spin–orbit coupling, and no vibration or temperature. r²SCAN took 3 such cells, from different seeds, and the energy is their mean. The other methods took the first alone, and add r²SCAN's change from that to the mean. The details below are the first's.", "known_errors": "The changes from the pure host missed their check against six measured alloys, of Cu, Ag, Ni and Ge. All fell, as measured, but five fell too far, and the median error was 91% (19 mJ/m²). In Cu that can take the energy below zero, where the measured ones stay positive. The one semiconductor was GeSi, whose measured change is within its own error. Real alloys needn't be random. Denser k-meshes moved three metallic alloys' energies by about 2 mJ/m² or less, which is up to a third of a small one. Six pure metals in this short cell were within 3 mJ/m² of their own records, which is 16% for Ag. Dilute cells from different seeds can be alike, and then understate the error.", "fault_energy_mJ_per_m2": {"r2SCAN": 31.7, "HSE06": 28.0, "PBEsol": 32.8}, "agreement": "The methods agree on the sign. They span 4.8, or 16% of their mean size.", "by_cell_r2SCAN_mJ_per_m2": [31.6, 32.4, 31.2], "by_slip_mJ_per_m2": {"r2SCAN": [29.7, 37.1, 32.5, 30.4, 33.3, 34.7, 33.4, 29.8, 26.4, 29.2, 33.4, 27.8, 35.2, 28.1, 34.6, 31.6, 33.2, 29.1], "HSE06": [26.2, 33.2, 28.7, 26.8, 29.4, 30.9, 29.6, 26.3, 22.9, 25.6, 29.6, 24.4, 31.2, 24.7, 30.8, 28.0, 29.3, 25.6], "PBEsol": [30.9, 37.8, 33.6, 31.5, 34.2, 35.4, 34.3, 31.0, 27.9, 30.6, 34.4, 29.3, 35.8, 29.4, 35.4, 32.7, 34.2, 30.4]}, "standard_deviation_of_single_slips_r2SCAN_mJ_per_m2": 3.0, "at_the_fault_r2SCAN": {"on_the_coarser_mesh_mJ_per_m2": 31.6, "expansion_along_the_normal_ang": 0.023, "bonds_across_a_plane": {"As–Ga": {"count": 9.0, "mean_ang": 2.483}, "As–In": {"count": 27.0, "mean_ang": 2.639}}}, "before_the_slip_r2SCAN": {"a_ang": 5.997, "a_over_the_host's": 1.058, "bonds_in_the_cell": {"As–Ga": {"count": 72.0, "mean_ang": 2.485}, "As–In": {"count": 216.0, "mean_ang": 2.637}}, "mean_bader_charges_e": {"Ga": 0.77, "In": 0.84, "As": -0.82}, "cell_ang": [[12.721, -7.345, 0.0], [0.0, 14.689, 0.0], [0.0, 0.0, 20.774]], "atoms_ang": ["Ga 2.192 1.257 0.399", "Ga 4.232 4.811 0.444", "Ga 6.294 1.225 0.470", "In 8.426 4.819 0.461", "In 10.536 1.216 0.500", "In 0.060 12.269 0.393", "In 2.159 8.555 0.412", "In 4.294 -2.371 0.362", "In 6.369 8.538 0.390", "In 8.432 -2.398 0.455", "In 10.637 -6.118 0.443", "In 0.013 4.880 0.462", "As 2.112 1.252 2.876", "As 4.207 4.880 2.903", "As 6.446 1.133 2.984", "As 8.480 4.673 3.099", "As 10.489 1.140 3.150", "As 0.042 12.221 3.010", "As 2.151 8.626 3.036", "As 4.431 -2.352 3.028", "As 6.409 8.565 3.019", "As 8.473 -2.330 3.100", "As 10.565 -6.139 3.067", "As -0.173 4.996 3.096", "In 4.281 2.409 3.813", "In 6.362 6.064 3.848", "Ga 8.443 2.316 3.900", "In 10.590 6.053 3.901", "In -0.043 9.762 3.906", "In 2.190 -1.199 3.839", "In 4.309 9.848 3.928", "Ga 6.444 -1.186 3.913", "In 8.478 -4.818 3.968", "Ga 10.507 -1.210 3.953", "In -0.018 2.484 3.896", "In 2.085 6.135 3.867", "As 4.209 2.425 6.447", "As 6.367 6.100 6.472", "As 8.443 2.259 6.398", "As 10.582 6.089 6.523", "As 0.038 9.798 6.517", "As 2.115 -1.175 6.464", "As 4.400 9.873 6.566", "As 6.477 -1.265 6.432", "As 8.461 -4.755 6.608", "As 10.485 -1.285 6.452", "As -0.140 2.550 6.540", "As 2.122 6.162 6.496", "In -0.031 0.052 7.385", "In 2.099 3.692 7.377", "In 4.310 -0.046 7.335", "In 6.365 3.621 7.351", "Ga 8.488 -0.062 7.301", "In 10.546 3.585 7.344", "In -0.082 7.318 7.347", "In 2.184 11.057 7.386", "In 4.274 7.359 7.425", "Ga 6.398 -3.587 7.354", "In 8.469 7.401 7.349", "Ga 10.536 -3.621 7.333", "As 0.003 0.026 10.010", "As 2.231 3.724 10.006", "As 4.273 -0.131 9.969", "As 6.268 3.704 9.996", "As 8.568 0.070 9.822", "As 10.590 3.549 9.982", "As -0.105 7.425 9.980", "As 2.221 11.073 10.019", "As 4.234 7.197 10.064", "As 6.259 -3.593 9.842", "As 8.459 7.346 9.963", "As 10.595 -3.651 9.811", "In 2.191 1.221 10.857", "Ga 4.255 4.843 10.861", "In 6.377 1.202 10.816", "In 8.478 4.875 10.850", "Ga 10.573 1.214 10.766", "In -0.007 12.228 10.857", "In 2.119 8.566 10.835", "Ga 4.259 -2.457 10.772", "In 6.329 8.618 10.823", "In 8.456 -2.418 10.751", "In 10.566 -6.080 10.860", "In 0.000 4.919 10.779", "As 2.222 1.279 13.488", "As 4.285 4.746 13.352", "As 6.288 1.252 13.458", "As 8.609 4.974 13.472", "As 10.569 1.216 13.254", "As -0.102 12.361 13.490", "As 2.129 8.563 13.455", "As 4.228 -2.459 13.248", "As 6.445 8.629 13.462", "As 8.444 -2.578 13.409", "As 10.483 -6.136 13.520", "As -0.025 4.873 13.396", "Ga 4.262 2.417 14.277", "In 6.378 6.108 14.256", "In 8.480 2.473 14.260", "Ga 10.592 6.188 14.293", "In -0.036 9.830 14.270", "In 2.158 -1.219 14.310", "In 4.266 9.829 14.318", "In 6.318 -1.258 14.299", "Ga 8.453 -4.900 14.304", "In 10.550 -1.230 14.237", "In -0.015 2.420 14.301", "In 2.156 6.053 14.250", "As 4.247 2.280 16.777", "As 6.333 6.077 16.883", "As 8.507 2.447 16.882", "As 10.625 6.161 16.764", "As 0.169 9.892 16.909", "As 2.265 -1.280 16.966", "As 4.250 9.907 16.969", "As 6.229 -1.287 16.955", "As 8.319 -4.805 16.787", "As 10.576 -1.166 16.865", "As -0.013 2.461 16.915", "As 2.141 6.087 16.878", "In 0.067 -0.022 17.739", "In 2.180 3.616 17.781", "Ga 4.251 -0.018 17.765", "In 6.314 3.595 17.778", "In 8.396 -0.014 17.763", "In 10.659 3.698 17.722", "In 0.024 7.389 17.740", "Ga 2.208 11.062 17.754", "In 4.241 7.376 17.771", "Ga 6.313 -3.640 17.721", "In 8.469 7.380 17.679", "In 10.523 -3.655 17.709", "As 0.152 0.093 20.373", "As 2.212 3.618 20.431", "As 4.250 0.144 20.287", "As 6.234 3.575 20.438", "As 8.316 0.095 20.389", "As 10.614 3.683 20.348", "As -0.027 7.351 20.365", "As 2.179 11.017 20.223", "As 4.251 7.155 20.394", "As 6.374 -3.692 20.193", "As 8.520 7.293 20.317", "As 10.569 -3.645 20.338"]}, "run_times": ["r²SCAN relaxation of the perfect crystal, in the DFT code (2 atoms): 9 s on 8 vCPUs (AMD EPYC).", "r²SCAN relaxation and single point of the perfect alloy, in the DFT code, 3 runs (144 atoms): 486 to 626 s each on 16 vCPUs (AMD EPYC).", "r²SCAN relaxation and single point of the alloy, slipped on one plane, in the DFT code, 54 runs (144 atoms): 459 to 888 s each on 16 vCPUs (AMD EPYC).", "HSE06 single points on r²SCAN's structures, in the DFT code (144 atoms): 311 s on one H200.", "PBEsol search for the perfect crystal's volume, in the DFT code (2 atoms): 3 s on 8 vCPUs (AMD EPYC).", "PBEsol single points on r²SCAN's structures, in the DFT code, 19 runs (144 atoms): 158 to 263 s each on 16 vCPUs (AMD EPYC)."]}